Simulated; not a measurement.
{"material": "Fd-3m PrPt₂(100) on Cmcm YGe(001)", "family": "joints between two conductors", "design": {"substrate": "YGe", "film": "PrPt2", "fit": 1}, "method": "One abrupt interface between two stoichiometric slabs in vacuum, at 0 K, with the film strained to the substrate. Indices are on the axes of each space group's standard setting. Each crystal was relaxed beforehand in r²SCAN+rVV10 in VASP. The learned potential PET-MAD ranked its faces and endings, and with D3 chose the arrangement, and but for magnetic metals and some other magnets set the film's thinning and inner displacements and each slab's far face, which DFT holds as they are. r²SCAN+rVV10 in our DFT code (PAW, 480 eV, dipole correction) relaxed up to 6 Å on each side of the interface, and the same atoms of each slab alone, for up to three pairs of endings. The values are those of the pair with the highest work of separation less the cost of its two cuts, which is the potential's less what the bare slabs gain in DFT.", "check_against_measurements": {"summary": "The works were compared with published values for 30 pairs. The 6 pairs of solid elements, whose values rest on estimated surface energies, were 0.27 J/m² off (root mean square), but the 24 of a metal on a carbide, nitride or boride, mostly measured as liquid drops and then raised by 28% (the median by which the solid metals' calculated surface energies exceed their liquids' measured surface tensions), were 1.3 J/m² too high on average, and their differences hardly beat predicting none (1.15 against 1.26 J/m²). The work functions of 41 faces, nearly all of elements, were 0.31 eV off, and 0.11 eV too low on average. Works between other compounds, and the distance, are unchecked. About a fifth of the library was added after this comparison: most of its magnets, ordered alloys and semimetals, every crystal of over 24 atoms, and those with Pr, Nd or a noble gas.", "properties": {"work of separation": {"bar": "missed, with an error in a change of 1.18 J/m², against a bar of 0.45 and 1.44 for predicting no change", "least_change_taken_as_resolved": "1.45 J/m²"}, "contact potential": {"bar": "missed, with an error in a change of 0.41 eV, against a bar of 0.30 and 0.82 for predicting no change", "least_change_taken_as_resolved": "0.45 eV"}}}, "warnings": ["The 4f electrons of Pr are held in the core, as for a trivalent atom, by pslibrary's PAW files with an added f projector that was set by agreement with VASP.", "Nothing tests how far the two crystals would react in time, or whether this interface could be grown. Other faces, endings or oxygen contents can give very different values."], "substrate": {"formula": "YGe", "space_group": "Cmcm", "lattice_lengths_A": [4.276, 10.685, 3.942], "face": "(001)", "cells_in_the_ending": 1, "outer_planes_before_relaxing": "YGe, YGe at 2.0 Å", "on_the_relaxed_bare_face": "each element's outermost atom lies at a depth of 0.0 Å for Ge and 0.1 Å for Y", "bare_work_function_eV": 3.25}, "film": {"formula": "PrPt2", "space_group": "Fd-3m", "lattice_lengths_A": [7.769, 7.769, 7.769], "face": "(100)", "cells_in_the_ending": 1, "outer_planes_before_relaxing": "Pt₂, Pr at 1.0 Å, Pt₂ at 1.9 Å, Pr at 2.9 Å", "on_the_relaxed_bare_face": "each element's outermost atom lies at a depth of 0.0 Å for Pt and 0.4 Å for Pr", "note": "The lattice lengths are the unstrained crystal's, and the bare levels the strained film's.", "bare_work_function_eV": 4.25}, "fit": "4 cells of PrPt₂(100) on 5 of YGe(001), with [01-1] along [010], in 114.2 Å² and 132 atoms; the film is strained by −2.7% and −2.8% in the plane and +3.6% along its normal", "values": {"work_of_separation_J_per_m2": 2.52, "shortest_distance_across_A": 2.45, "contact_potential_eV": 0.99}, "standard_errors": {}, "definitions": {"work_of_separation_J_per_m2": "The energy to part the interface into two relaxed slabs, with the film still strained.", "shortest_distance_across_A": "The shortest distance between an atom of the substrate and one of the film.", "contact_potential_eV": "The film's work function less the substrate's, on the bare faces that join."}, "search": ["the learned potential PET-MAD, with D3's dispersion, relaxed 30 placings of 3 pairs of endings, and has a work of separation of 2.55 J/m² for this one", "YGe ends, before relaxing and in one cell of its face, in YGe, YGe at 2.0 Å", "PrPt₂ ends, before relaxing and in one cell of its face, in Pt₂, Pr at 1.0 Å, Pt₂ at 1.9 Å, Pr at 2.9 Å", "the potential has no spin, and was given La in place of Pr"], "other_endings": ["in the same DFT with PrPt₂ ending in Pt, Pr at 1.0 Å, Pt₂ at 1.9 Å, Pr at 2.9 Å (the cut goes through a plane of Pt₂, and leaves it partly filled, with Pt), which ranks 0.24 J/m² behind: contact potential +0.05 eV and work of separation 2.32 J/m², with a bare work function of 3.30 eV for PrPt₂ and Pt–Ge nearest across (its joined cell's furthest atom, of Pt, moved 2.83 Å; less sure, for a rearranged joined cell, a rearranged bare slab and the start of a reaction or of mixing)", "in the same DFT with PrPt₂ ending in Pr, Pt₂ at 1.0 Å, Pr at 1.9 Å, Pt₂ at 2.9 Å, which ranks 0.28 J/m² behind: contact potential −0.92 eV and work of separation 2.16 J/m², with a bare work function of 2.34 eV for PrPt₂ and Pt–Ge nearest across (its joined cell's furthest atom, of Pt, moved 2.23 Å; less sure, for a rearranged joined cell, a rearranged bare slab and the start of a reaction or of mixing)"], "bonding": "shortest distance across 2.45 Å (Pt–Ge, the film's atom first); contacts within 1.17 times their covalent radii and 0.7 Å of both atoms' shortest: Pt–Ge 7.0 per nm² at 2.45–2.71 Å, Pt–Y 10.5 per nm² at 2.71–3.79 Å, Pr–Ge 2.6 per nm² at 2.90–3.03 Å, Pr–Y 0.9 per nm² at 3.58 Å", "structure": {"cell_A": [[0.0, 10.685, 0.0], [-10.691, 5.343, 0.0], [0.0, 0.0, 38.4]], "symbols": "Y Ge Y Ge Y Ge Y Ge Y Ge Y Ge Y Ge Y Ge Y Ge Y Ge Y Ge Y Ge Y Ge Y Ge Y Ge Y Ge Y Ge Y Ge Y Ge Y Ge Y Ge Y Ge Y Ge Y Ge Y Ge Y Ge Y Ge Y Ge Y Ge Y Ge Pr Pt Pt Pr Pt Pt Pr Pt Pt Pr Pt Pt Pr Pt Pt Pr Pt Pt Pr Pt Pt Pr Pt Pt Pr Pt Pt Pr Pt Pt Pr Pt Pt Pr Pt Pt Pr Pt Pt Pr Pt Pt Pr Pt Pt Pr Pt Pt Pr Pt Pt Pr Pt Pt Pr Pt Pt Pr Pt Pt Pr Pt Pt Pr Pt Pt Pr Pt Pt Pr Pt Pt", "substrate_atoms": 60, "positions_from_the_learned_potential_A": [[-4.27, 12.17, 7.71], [-4.27, 4.72, 7.66], [-6.41, 3.93, 9.66], [-6.41, 11.65, 9.67], [-4.27, 12.2, 11.68], [-4.28, 4.49, 11.69], [-6.44, 3.86, 13.61], [-6.43, 11.58, 13.69], [-4.27, 12.14, 15.66], [-4.28, 4.46, 15.46], [-6.33, 3.92, 17.48], [-6.42, 11.61, 17.63], [-2.14, 6.82, 7.71], [-2.13, 10.06, 7.66], [-4.27, 9.27, 9.66], [-4.28, 6.3, 9.67], [-2.14, 6.86, 11.68], [-2.14, 9.83, 11.69], [-4.28, 9.23, 13.65], [-4.28, 6.26, 13.59], [-2.13, 6.89, 15.59], [-2.14, 9.8, 15.67], [-4.27, 9.14, 18.0], [-4.28, 6.12, 17.36], [-10.69, 6.82, 7.71], [-10.69, 10.06, 7.66], [-2.14, 3.93, 9.66], [-2.14, 11.65, 9.67], [-10.69, 6.86, 11.68], [-10.69, 9.83, 11.69], [-2.11, 3.86, 13.62], [-2.12, 11.58, 13.69], [-10.62, 6.84, 15.71], [-0.0, 4.44, 15.65], [-2.23, 3.92, 17.48], [-2.13, 11.62, 17.63], [-8.55, 12.17, 7.71], [-8.55, 4.72, 7.66], [-10.69, 14.61, 9.66], [-10.69, 11.65, 9.67], [-8.55, 12.2, 11.68], [-8.55, 4.49, 11.69], [-10.69, 14.56, 13.66], [-10.69, 11.6, 13.65], [-8.62, 12.18, 15.71], [-8.55, 4.44, 15.65], [-0.0, 9.25, 17.78], [-0.17, 6.21, 17.71], [-6.41, 6.82, 7.71], [-6.41, 10.06, 7.66], [-8.55, 9.27, 9.66], [-8.55, 6.3, 9.67], [-6.41, 6.86, 11.68], [-6.41, 9.83, 11.69], [-8.56, 9.22, 13.66], [-8.55, 6.26, 13.65], [-6.42, 6.89, 15.6], [-6.42, 9.8, 15.67], [-8.55, 9.25, 17.78], [-8.39, 6.21, 17.72], [-1.61, 6.27, 30.74], [-2.98, 3.58, 29.74], [-0.24, 3.6, 29.73], [-9.63, 11.6, 28.73], [-1.61, 4.93, 27.76], [-1.61, 7.59, 27.76], [-9.62, 8.93, 26.71], [-0.27, 6.26, 25.72], [-2.94, 6.26, 25.71], [-1.59, 3.59, 24.67], [-9.67, 12.94, 23.71], [-9.56, 10.29, 23.7], [-1.6, 6.32, 22.61], [-2.92, 3.73, 21.68], [-0.25, 3.58, 21.82], [-9.5, 11.74, 20.47], [-1.24, 5.0, 19.77], [-1.65, 7.64, 19.51], [-1.61, 0.93, 30.74], [-2.98, 8.92, 29.74], [-0.24, 8.94, 29.73], [-9.63, 6.26, 28.73], [-1.61, 10.27, 27.76], [-1.61, 2.25, 27.76], [-9.62, 14.28, 26.71], [-0.27, 0.92, 25.72], [-2.94, 11.6, 25.71], [-1.61, 8.93, 24.68], [-9.58, 7.6, 23.7], [-9.7, 4.94, 23.7], [-1.77, 11.57, 22.58], [-2.98, 8.81, 21.65], [-0.29, 9.0, 21.61], [-9.75, 6.39, 20.48], [-1.87, 10.27, 19.68], [-1.52, 2.33, 19.76], [-6.96, 11.61, 30.74], [-8.32, 8.92, 29.74], [-5.58, 8.94, 29.73], [-4.28, 11.6, 28.73], [-6.96, 10.27, 27.76], [-6.95, 12.93, 27.76], [-4.28, 8.93, 26.71], [-5.61, 11.6, 25.72], [-8.28, 11.6, 25.71], [-6.95, 8.94, 24.68], [-4.28, 2.24, 23.64], [-4.28, 10.23, 23.69], [-6.79, 11.57, 22.58], [-8.27, 9.01, 21.62], [-5.58, 8.8, 21.66], [-4.28, 12.18, 19.99], [-6.68, 10.27, 19.69], [-7.04, 13.01, 19.76], [-6.96, 6.27, 30.74], [-8.32, 14.27, 29.74], [-5.58, 3.6, 29.73], [-4.28, 6.26, 28.73], [-6.96, 4.93, 27.76], [-6.95, 7.59, 27.76], [-4.28, 3.59, 26.71], [-5.61, 6.26, 25.72], [-8.28, 6.26, 25.71], [-6.97, 3.59, 24.66], [-4.28, 7.57, 23.71], [-4.28, 4.92, 23.74], [-6.96, 6.32, 22.62], [-8.31, 14.26, 21.83], [-5.63, 3.73, 21.68], [-4.29, 6.1, 20.33], [-7.31, 4.99, 19.78], [-6.93, 7.64, 19.53]], "relaxed_positions_A": [[-4.27, 12.17, 7.71], [-4.27, 4.72, 7.66], [-6.41, 3.93, 9.66], [-6.41, 11.65, 9.67], [-4.27, 12.2, 11.68], [-4.28, 4.49, 11.69], [-6.45, 3.9, 13.61], [-6.43, 11.64, 13.7], [-4.28, 12.19, 15.67], [-4.28, 4.53, 15.46], [-6.29, 3.9, 17.46], [-6.32, 11.6, 17.66], [-2.14, 6.82, 7.71], [-2.13, 10.06, 7.66], [-4.27, 9.27, 9.66], [-4.28, 6.3, 9.67], [-2.14, 6.86, 11.68], [-2.14, 9.83, 11.69], [-4.28, 9.28, 13.68], [-4.28, 6.34, 13.6], [-2.13, 6.92, 15.63], [-2.11, 9.84, 15.72], [-4.27, 9.13, 18.02], [-4.29, 6.13, 17.4], [-10.69, 6.82, 7.71], [-10.69, 10.06, 7.66], [-2.14, 3.93, 9.66], [-2.14, 11.65, 9.67], [-10.69, 6.86, 11.68], [-10.69, 9.83, 11.69], [-2.11, 3.91, 13.61], [-2.12, 11.64, 13.7], [-10.64, 6.85, 15.75], [-0.02, 4.5, 15.67], [-2.27, 3.89, 17.46], [-2.23, 11.6, 17.66], [-8.55, 12.17, 7.71], [-8.55, 4.72, 7.66], [-10.69, 14.61, 9.66], [-10.69, 11.65, 9.67], [-8.55, 12.2, 11.68], [-8.55, 4.49, 11.69], [-10.69, 14.61, 13.68], [-10.68, 11.67, 13.66], [-8.6, 12.2, 15.74], [-8.53, 4.49, 15.67], [0.08, 9.2, 17.81], [-0.12, 6.19, 17.75], [-6.41, 6.82, 7.71], [-6.41, 10.06, 7.66], [-8.55, 9.27, 9.66], [-8.55, 6.3, 9.67], [-6.41, 6.86, 11.68], [-6.41, 9.83, 11.69], [-8.56, 9.27, 13.68], [-8.56, 6.33, 13.66], [-6.43, 6.91, 15.63], [-6.44, 9.85, 15.72], [-8.64, 9.21, 17.81], [-8.44, 6.19, 17.75], [-1.61, 6.25, 30.6], [-2.97, 3.56, 29.59], [-0.23, 3.58, 29.59], [-9.62, 11.59, 28.58], [-1.61, 4.91, 27.61], [-1.6, 7.57, 27.61], [-9.62, 8.92, 26.56], [-0.26, 6.24, 25.57], [-2.93, 6.24, 25.56], [-1.59, 3.57, 24.57], [-9.68, 12.94, 23.61], [-9.57, 10.28, 23.58], [-1.62, 6.3, 22.57], [-2.91, 3.68, 21.62], [-0.25, 3.56, 21.73], [-9.53, 11.68, 20.49], [-1.32, 4.98, 19.75], [-1.63, 7.62, 19.47], [-1.61, 0.91, 30.6], [-2.97, 8.91, 29.59], [-0.23, 8.92, 29.59], [-9.62, 6.24, 28.58], [-1.61, 10.25, 27.61], [-1.6, 2.23, 27.61], [-9.62, 14.26, 26.56], [-0.26, 0.9, 25.57], [-2.93, 11.59, 25.56], [-1.61, 8.93, 24.59], [-9.57, 7.59, 23.61], [-9.67, 4.94, 23.58], [-1.72, 11.57, 22.53], [-2.97, 8.79, 21.56], [-0.29, 8.97, 21.56], [-9.71, 6.34, 20.48], [-1.8, 10.26, 19.67], [-1.5, 2.31, 19.7], [-6.95, 11.59, 30.6], [-8.32, 8.91, 29.59], [-5.58, 8.92, 29.59], [-4.28, 11.59, 28.58], [-6.95, 10.25, 27.61], [-6.95, 12.91, 27.61], [-4.28, 8.92, 26.56], [-5.61, 11.58, 25.57], [-8.28, 11.59, 25.56], [-6.95, 8.92, 24.59], [-4.28, 2.23, 23.54], [-4.28, 10.23, 23.54], [-6.84, 11.56, 22.54], [-8.26, 8.96, 21.55], [-5.58, 8.79, 21.56], [-4.28, 12.08, 20.05], [-6.75, 10.26, 19.66], [-7.05, 12.99, 19.7], [-6.95, 6.25, 30.6], [-8.32, 14.25, 29.59], [-5.58, 3.58, 29.59], [-4.28, 6.24, 28.58], [-6.95, 4.91, 27.61], [-6.95, 7.57, 27.61], [-4.28, 3.57, 26.56], [-5.61, 6.24, 25.57], [-8.28, 6.24, 25.56], [-6.96, 3.57, 24.58], [-4.28, 7.57, 23.61], [-4.27, 4.9, 23.63], [-6.93, 6.3, 22.57], [-8.3, 14.23, 21.73], [-5.64, 3.68, 21.62], [-4.27, 6.08, 20.3], [-7.23, 4.98, 19.76], [-6.91, 7.62, 19.47]], "largest_force_eV_per_A": 0.032}, "run_times": ["structure search with the learned potential PET-MAD and D3 (132 atoms): 370 s on 16 vCPUs (AMD EPYC).", "r²SCAN+rVV10 relaxation of a slab in our DFT code, 7 runs (60 to 132 atoms): 41 to 719 s each on 16 vCPUs (AMD EPYC, Intel Xeon).", "r²SCAN+rVV10 single point of a slab in our DFT code, 3 runs (132 atoms): 218 to 311 s each on 60 vCPUs (AMD EPYC, Intel Xeon).", "r²SCAN+rVV10 single point of a slab in our DFT code, 4 runs (60 to 72 atoms): 83 to 336 s each on 16 vCPUs (AMD EPYC, Intel Xeon)."]}